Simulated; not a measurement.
{"formula": "TiTaMoO6", "space_group": "P-31c", "property": "phonon spectrum", "method": {"name": "harmonic phonons by finite displacements in r²SCAN+U", "program": "Our DFT code for the forces and phonopy 4.13 for the interpolation, with our own scripts for the force constants and sums", "known_error": "In our tests of r²SCAN, 11 of 136 crystals with a measured structure had an imaginary mode, and in 7 crystals whose lowest mode was at 20i to 73i cm⁻¹, VASP's lay within 9 cm⁻¹ of it."}, "notes": ["The force constants are from frozen waves at 8 distinct wavevectors, on a superlattice that is at least 17 Å across.", "The LO–TO splitting is from Born charges and ε∞ found by perturbation theory in our DFT code with PBEsol+U, on the crystal as relaxed in PBEsol+U, with a U of 4.38 eV on Mo, so the longitudinal modes and the highest frequency are less sure than the rest.", "The zone's boundary is listed only where a wave doubles the cell.", "The dispersion's lines are in the reciprocal axes of the conventional cell, and run from Γ up to the wave that doubles the primitive cell. A point with * is interpolated, which is least sure for the lowest branches, and can make a real mode imaginary. At ζ = 0 the longitudinal modes have their shift for that direction.", "A negative frequency is an imaginary one.", "The values leave out spin–orbit coupling.", "The remaining notes are on the crystal's structure and ground state.", "The gap in r²SCAN+U may be too narrow, but a U on Mo or W can also open a gap in a crystal that is really a metal.", "r²SCAN+U can choose the wrong magnetic order, or give one to a crystal that really has none."], "caution": "Some of these results are doubtful; see the notes after them.", "values": {"has_imaginary_modes": true, "most_imaginary_frequency_cm-1": -27, "most_imaginary_at": "Γ", "highest_frequency_cm-1": 764, "optical_frequencies_at_gamma_cm-1": [-27, 42, 115, 115, 166, 172, 172, 204, 204, 231, 231, 242, 242, 260, 260, 264, 264, 283, 283, 318, 360, 365, 365, 369, 369, 372, 405, 409, 421, 421, 421, 446, 446, 459, 459, 463, 463, 505, 550, 550, 579, 579, 602, 602, 640, 640, 645, 653, 716, 753, 755], "frequencies_at_zone_boundary_cm-1": {"A": [21, 21, 72, 72, 72, 72, 107, 107, 196, 196, 196, 196, 248, 248, 251, 251, 251, 251, 271, 271, 271, 271, 329, 329, 366, 366, 366, 366, 398, 398, 422, 422, 435, 435, 435, 435, 461, 461, 461, 461, 558, 558, 558, 558, 627, 627, 627, 627, 650, 650, 715, 715, 754, 754], "M": [64, 64, 79, 109, 125, 138, 164, 170, 171, 178, 186, 209, 220, 227, 230, 254, 260, 275, 286, 292, 319, 326, 333, 335, 339, 363, 365, 372, 383, 401, 422, 428, 429, 448, 448, 464, 467, 468, 505, 508, 516, 533, 550, 574, 592, 596, 604, 613, 665, 665, 705, 710, 761, 763], "L": [64, 64, 94, 94, 133, 133, 170, 170, 180, 180, 194, 194, 212, 212, 242, 242, 272, 272, 290, 290, 327, 327, 335, 335, 342, 342, 365, 365, 408, 408, 418, 418, 439, 439, 460, 460, 467, 467, 508, 508, 524, 524, 571, 571, 579, 579, 613, 613, 665, 665, 706, 706, 762, 762]}, "dispersion_cm-1": {"(ζ, 0, 0)": {"ζ = 0": [-27, 0, 0, 0, 42, 115, 115, 166, 172, 175, 204, 225, 231, 231, 242, 242, 260, 260, 264, 283, 283, 318, 354, 360, 365, 369, 369, 372, 385, 405, 409, 421, 421, 446, 446, 459, 459, 463, 463, 505, 531, 550, 579, 579, 600, 602, 640, 640, 645, 653, 710, 716, 753, 755], "ζ = 1/4*": [50, 58, 73, 82, 116, 119, 131, 140, 178, 178, 196, 211, 222, 224, 237, 250, 261, 269, 278, 288, 319, 323, 349, 352, 356, 364, 368, 381, 391, 396, 401, 410, 444, 445, 450, 457, 464, 465, 470, 514, 522, 545, 563, 576, 593, 594, 627, 628, 657, 661, 709, 715, 758, 759], "ζ = 1/2": [64, 64, 79, 109, 125, 138, 164, 170, 171, 178, 186, 209, 220, 227, 230, 254, 260, 275, 286, 292, 319, 326, 333, 335, 339, 363, 365, 372, 383, 401, 422, 428, 429, 448, 448, 464, 467, 468, 505, 508, 516, 533, 550, 574, 592, 596, 604, 613, 665, 665, 705, 710, 761, 763]}, "(ζ, ζ, 0)": {"ζ = 0": [-27, 0, 0, 0, 42, 115, 115, 166, 172, 175, 204, 225, 231, 231, 242, 242, 260, 260, 264, 283, 283, 318, 354, 360, 365, 369, 369, 372, 385, 405, 409, 421, 421, 446, 446, 459, 459, 463, 463, 505, 531, 550, 579, 579, 600, 602, 640, 640, 645, 653, 710, 716, 753, 755], "ζ = 1/3": [43, 44, 95, 95, 138, 138, 158, 158, 185, 200, 200, 201, 225, 225, 234, 256, 273, 273, 306, 306, 321, 321, 347, 347, 347, 350, 357, 357, 370, 374, 402, 431, 435, 435, 454, 468, 469, 469, 513, 513, 533, 533, 539, 577, 577, 591, 610, 610, 667, 667, 704, 705, 762, 762], "ζ = 1/2": [64, 64, 79, 109, 125, 138, 164, 170, 171, 178, 186, 209, 220, 227, 230, 254, 260, 275, 286, 292, 319, 326, 333, 335, 339, 363, 365, 372, 383, 401, 422, 428, 429, 448, 448, 464, 467, 468, 505, 508, 516, 533, 550, 574, 592, 596, 604, 613, 665, 665, 705, 710, 761, 763]}, "(0, 0, ζ)": {"ζ = 0": [-27, 0, 0, 0, 42, 115, 115, 166, 172, 172, 204, 204, 231, 242, 242, 245, 260, 260, 264, 264, 283, 283, 321, 360, 365, 365, 369, 369, 372, 405, 409, 421, 421, 439, 446, 446, 459, 459, 463, 463, 550, 550, 579, 579, 602, 602, 640, 640, 645, 653, 693, 716, 753, 755], "ζ = 1/4*": [-20, 33, 38, 38, 59, 101, 101, 147, 182, 182, 202, 202, 240, 244, 244, 247, 259, 259, 264, 264, 279, 279, 322, 345, 365, 365, 368, 368, 385, 406, 410, 425, 425, 434, 443, 443, 460, 460, 462, 462, 552, 552, 570, 570, 612, 612, 637, 637, 646, 652, 701, 718, 754, 755], "ζ = 1/2": [21, 21, 72, 72, 72, 72, 107, 107, 196, 196, 196, 196, 248, 248, 251, 251, 251, 251, 271, 271, 271, 271, 329, 329, 366, 366, 366, 366, 398, 398, 422, 422, 435, 435, 435, 435, 461, 461, 461, 461, 558, 558, 558, 558, 627, 627, 627, 627, 650, 650, 715, 715, 754, 754]}}, "density_of_states": {"bin_width_cm-1": 40, "percent_of_modes": [0, 5, 4, 5, 6, 7, 7, 5, 8, 8, 6, 10, 3, 4, 6, 5, 4, 4, 1, 2], "percent_imaginary": "<0.1"}, "mean_frequency_cm-1": null, "zero_point_energy_meV_per_atom": null, "vibrational_entropy_J_per_K_mol_atoms": null, "isochoric_heat_capacity_J_per_K_mol_atoms": null}, "structure": {"cell": {"a": 5.135, "c": 8.986}, "sites": [["Ti", "2c", "1/3", "2/3", 0.25], ["Ta", "2d", "2/3", "1/3", 0.25], ["Mo", "2b", 0, 0, 0], ["O", "12i", 0.0027, 0.3504, 0.1335]], "relaxed_in": "r²SCAN+U (U = 1.4 eV on Ti and 2.7 eV on Mo)", "starting_structure": "a calculated one from the Alexandria database"}, "ground_state": {"method": "r²SCAN+U", "program": "our DFT code", "energy_above_hull_meV_per_atom": 42, "magnetic_order": "antiferromagnetic"}, "notes_on_the_results": {"notes": ["There are imaginary modes at 1 of the 8 wavevectors that were calculated. The lowest calculated mode is 27i cm⁻¹ at Γ. It has 70% of its kinetic energy on Ta and 30% on Ti, and moves the atoms mostly along c. Ti moves furthest. So the crystal would distort at 0 K, unless zero-point motion prevents it. Heat can make such a structure stable, which harmonic phonons can't show.", "The optical frequencies at Γ are without the shift of the longitudinal modes, which takes none above the highest.", "The sums over the modes don't count as values, since they need every mode to be real. With every imaginary mode taken as a real one of the same size, the sums over the zone give a mean frequency of 382 cm⁻¹, a zero-point energy of 71.0 meV per atom, and at 298 K an entropy of 17.7 and a heat capacity of 18.5 J/(K·mol of atoms). The lowest gap in the spectrum runs from 667 to 681 cm⁻¹.", "The forces are those of its calculated antiferromagnetic order at 0 K."]}, "run_times": {"this_property": ["Our DFT code, r²SCAN+U single point, 91 runs (spin-polarised): from 13 s (18 atoms, 144 k-points) to 11 min (108 atoms, 24 k-points) on 16 vCPUs, summing to 2.9 h.", "Our DFT code, PBEsol+U single point (18 atoms, 48 k-points, spin-polarised): 10 s on 4 vCPUs (AMD EPYC).", "Our DFT code, PBEsol+U single point (18 atoms, 320 k-points, spin-polarised): 12 s on 16 vCPUs (AMD EPYC).", "Our DFT code, PBEsol+U relaxation (18 atoms, 48 k-points, spin-polarised, 6 steps): 11 s on 16 vCPUs (AMD EPYC).", "Our DFT code, PBEsol+U single point with band energies, 3 runs (18 atoms, 320 k-points, spin-polarised): from 12 s (bands at 43 k-points) to 18 s (bands at 72 k-points) on 16 vCPUs (AMD EPYC), summing to 43 s.", "Our DFT code, PBEsol+U DFPT permittivity and Born charges with their ground state (18 atoms, 75 k-points, further k-points of its own for the field's response, spin-polarised): 31 s on 16 vCPUs (AMD EPYC).", "phonopy, phonon spectrum and thermal properties from given force constants (18 atoms): 5 s on 4 vCPUs (AMD EPYC).", "phonopy, phonon density of states from given force constants (18 atoms): 3 s on 4 vCPUs (AMD EPYC).", "phonopy, phonon dispersion from given force constants (18 atoms): 2 s on 4 vCPUs (AMD EPYC).", "Together these used 46 vCPU-hours."]}}